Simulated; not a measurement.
{"formula": "AgNbSe2", "space_group": "P6_3/mmc", "property": "electric field gradients and quadrupole couplings", "method": {"name": "r²SCAN", "program": "dft", "known_error": "In our tests on 74 crystals, 83 quadrupole couplings of various elements lay typically 10% from the measured ones, and within 25% four times in five, though small ones can be far off."}, "notes": ["The gradients are for atoms at rest. Vzz is the tensor's principal value of largest size. A coupling is the size of eQVzz/h, for the isotope's tabulated quadrupole moment Q (Stone, IAEA, INDC(NDS)-0833, 2021).", "The remaining notes are on the crystal's structure and ground state.", "r²SCAN puts Cu's and Ag's filled d levels too high, so such a compound's gap is typically 0.6 to 1.1 eV too narrow, and can close."], "caution": "Some of these results are doubtful; see the notes after them.", "structure": {"cell": {"a": 3.484, "c": 16.585}, "sites": [["Ag", "2a", 0, 0, 0], ["Nb", "2c", "1/3", "2/3", 0.25], ["Se", "4e", 0, 0, 0.1512]], "relaxed_in": "r²SCAN", "starting_structure": "a calculated one from the Alexandria database"}, "values": {"sites": {"Ag": {"Vzz_1e21_V_per_m2": -16.9, "asymmetry": 0.0}, "Nb": {"Vzz_1e21_V_per_m2": -5.02, "asymmetry": 0.0, "Vzz_axis": "along c", "isotope": "93Nb", "quadrupole_coupling_size_MHz": 38.9, "highest_NQR_line_MHz": 6.48}, "Se": {"Vzz_1e21_V_per_m2": 8.37, "asymmetry": 0.0}}}, "ground_state": {"method": "r²SCAN", "program": "dft", "energy_above_hull_meV_per_atom": 57, "magnetic_order": "none"}, "notes_on_the_results": {"notes": ["By Löwdin's projections, Nb's d orbitals hold 4.28 electrons, and dxy + dx²−y² − (dxz + dyz)/2 − dz² is −0.03, with z along the axis of Vzz. These counts move charge from anions to cations, so they compare only between sites with like neighbours, and to about 0.03 electron. A positive imbalance makes Vzz more positive, but uneven p orbitals, which aren't counted, often outweigh it.", "At Ag and Se, a coarser mesh of k-points may change the gradient by up to a quarter, or by 0.04 × 10²¹ V/m² where it is small."]}, "run_times": {"this_property": ["r²SCAN single point with electric field gradients (8 atoms, 2,645 k-points): 10 s on 16 vCPUs (AMD EPYC).", "r²SCAN single point with electric field gradients (8 atoms, 1,296 k-points): 23 s on 4 vCPUs (AMD EPYC).", "r²SCAN single point (8 atoms, 588 k-points): 17 s on 4 vCPUs (AMD EPYC).", "Together these used 5.3 vCPU-minutes."]}}